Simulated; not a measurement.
{"formula": "Y2BiF11", "space_group": "Ibam", "property": "barrier to an ion's migration", "of": {"ion": "Y", "charge": 3, "mechanism": "vacancy", "path": "the easiest"}, "method": {"name": "a search for hops in the learned potential PET-MAD, which gave no path to be calculated in r²SCAN", "program": "UPET 0.3.1 and ASE 3.30", "known_error": "Ions with a charge of over 2, whose supercells err more, weren't tested against measurements, but plain r²SCAN missed 15 measured barriers of other vacancies by 0.12 eV on average."}, "notes": ["Within one search, any second potential only recalculates the energies, with no atom moved, and its figures aren't given here.", "The values leave out spin–orbit coupling.", "The remaining notes are on the crystal's structure and ground state.", "The gap of a halide in r²SCAN is typically 25 to 35% too narrow, by our tests."], "caution": "Some of these results are doubtful; see the notes after them.", "structure": {"cell": {"a": 7.938, "b": 10.213, "c": 10.694}, "sites": [["Y", "8j", 0.1362, 0.3182, 0], ["Bi", "4a", 0, 0, 0.25], ["F", "4d", 0.5, 0, 0], ["F", "8j", 0.1291, 0.7209, 0], ["F", "16k", 0.0919, 0.1637, 0.1504], ["F", "16k", 0.2049, 0.064, 0.3585]], "relaxed_in": "r²SCAN", "starting_structure": "a calculated one from the Alexandria database"}, "values": {"barrier_eV": null}, "ground_state": {"method": "r²SCAN", "program": "dft", "energy_above_hull_meV_per_atom": 73, "magnetic_order": "none"}, "notes_on_the_results": {"notes": ["No barrier is given, since in the learned potential PET-MAD the atoms round the vacancy rearrange too far for it to be followed from site to site, which can be a sign that the crystal itself is unstable. That rests on structures that the potential relaxed and DFT didn't."]}, "run_times": {"this_property": ["The learned potential PET-MAD, relaxations and nudged elastic bands for a vacancy's hops, unfinished (83 atoms): 92 s on 16 vCPUs (AMD EPYC)."]}}